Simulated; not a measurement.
{"molecule": "LaCl2(NCO)", "what": "How dichloro(isocyanato)lanthanum ionises, takes up an electron and breaks into ions, in the gas", "formula": "CCl2LaNO", "ligands": {"NCO": "isocyanato"}, "about": "Each species is calculated as one molecule in vacuum, in its lowest form found. Molecules are chosen to fill series, and some have never been made.", "series": ["The ions of MCl2(NCO), in the gas", "The ions of LaCl2X, in the gas", "The ions of LaCl₃₋ₙ(NCO)ₙ, in the gas", "Ions by the loss of Cl from MCl2(NCO), in the gas", "Ions by the loss of Cl from LaCl2X, in the gas", "Ions by the loss of NCO from MCl2(NCO), in the gas", "Ions by the loss of X from LaCl2X, in the gas"], "method": {"program": "PySCF 2.15.1, with density fitting. Our own code converges most of its orbitals, by direct minimisation, moves the atoms, and does some of its sums in a faster order.", "structures": "Relaxed in ωB97X-D3(BJ) and def2-TZVP (def2-SVP on C and H past 12 atoms), with core potentials beyond Kr, and with diffuse s and p functions for an anion. Differences of its forces gave the harmonic vibrations. Hirshfeld's charges and spins rest on spherical, spin-restricted Hartree–Fock atoms in their ground configurations, with fractional fillings.", "search": "A neutral's shapes, conformers and spins were searched with the learned potential OrbMol-v2, and then with DFT. Each ion was relaxed in its likely spins, first in def2-SVP, from the neutral's structure, from forms that the potential proposed and, with up to 8 atoms, from stretched and bent ones. It's the lowest form that any start reached, even if its bonds changed. Other isomers weren't searched for, and may lie lower.", "energies": "Differences of single points on those structures, with all electrons and scalar relativity (X2C), in x2c-TZVPPall with diffuse s, p and d functions (on H, x2c-TZVPall with a diffuse s). Each electronic state is the lowest found in ωB97X-D3(BJ), and the other methods start from it. Open shells are unrestricted, and so is a singlet where that was found to lower it. The main method is ωB97M-V, whose VV10 term is added after convergence, and B2GP-PLYP is a double hybrid. Each species has the spin that is lowest in ωB97M-V, unless all three other functionals put another lower. PBE0, and r²SCAN more so, tend to spread a hole or an extra electron too widely, which makes such ions too stable. An anion counts only if it holds its electron, in ωB97M-V and at its own structure, since the energy of one that doesn't depends on the basis.", "CCSD(T)": "On BHandHLYP's determinant of the same state, in x2c-QZVPPall with diffuse s to f functions (on H, x2c-TZVPPall with diffuse s and p). The empty orbitals are cut to the natural ones with fillings over about 10⁻⁴, and MP2 adds the rest. The valence is correlated, with the outer core of groups 1 to 12 and the filled d shell of groups 13 and 14. It isn't extrapolated to a complete basis.", "shared_terms": "Every method's value includes the same spin–orbit shift, from two-component X2C with Boettger's screening, in a split-valence basis, with 30% exact and 70% non-collinear Slater exchange, whose spin part is scaled where a transition metal's spin would otherwise change. In tests that scaling itself lowered a state by up to 0.14 eV (2% of an ionisation energy), and which states had it isn't recorded. The shift can also miss much of a degenerate level's lowering, which matters most in small radicals of heavy metals. Adiabatic values and thresholds are for 0 K, with the same unscaled zero-point energies. Vertical ones have none. An affinity is positive where the anion lies below the neutral.", "neutrals_whose_search_was_refined_in_PBE0-D3(BJ)_in_dft": ["LaCl2(NCO)", "LaCl2", "NCO"]}, "checks_against_measurements": ["On 24 measured vertical ionisation energies of transition metals' compounds (d⁰ and d¹⁰ halides and oxides, metallocenes and two carbonyls), ωB97M-V is off by a mean of 0.22 eV (2.3%), which passes the limit of 5% that was set beforehand, as do its trends. It had no case like this one, so this counts as unchecked.", "On 23 measured adiabatic ionisation energies of transition metals' compounds (small oxides, carbonyls, Cp compounds and three monofluorides), ωB97M-V is off by a mean of 0.22 eV (2.9%), which passes the limit of 5% that was set beforehand, as do its trends. It had no case like this one, so this counts as unchecked.", "On 36 measured adiabatic electron affinities of transition metals' compounds (mostly oxides and carbonyls, with only two halides), ωB97M-V is off by a mean of 0.20 eV (9.8%), which passes the limit of 12% that was set beforehand, as do its trends. It had no case like this one, so this counts as unchecked.", "On 14 measured vertical detachment energies (two thirds of them of metal halides' closed-shell anions), ωB97M-V is off by a mean of 0.13 eV (2.7%), but that is too few to judge. It gave no value for 1 more. Its mean signed error is -2.0%, and its largest is 0.22 eV. Its differences between related molecules are 17% off, and 5 of the 5 that are clearly not zero have the right sign. The other methods' mean errors are PBE0-D3(BJ) 11.1% on 14, r²SCAN-D4 15.0% on 14, B2GP-PLYP-D3(BJ) 5.4% on 14, CCSD(T) 1.2% on 14.", "On 16 measured thresholds of dissociative ionisation (of halomethanes, three hydrides and three carbonyls), ωB97M-V is off by a mean of 0.25 eV (2.1%), which passes the limit of 3% that was set beforehand, as do its trends. It had no case like this one, so this counts as unchecked.", "Vertical affinities and the other thresholds have no check of their own."], "check_of_the_search": "120 of these molecules, of up to 25 atoms, were drawn at random and calculated again from other starts, with twice the search. Of 63 main-group ones, 59 kept their ionisation energies and adiabatic affinity within 0.05 eV (about 0.5% of an ionisation energy), and in 1 a value changed by over 0.2 eV or only one search found the ion. Of 57 with a transition metal, 54 kept their ionisation energies and adiabatic affinity within 0.05 eV (about 0.5% of an ionisation energy), and in none a value changed by over 0.2 eV or only one search found the ion.", "check_in_a_second_code": "Psi4 1.11 repeated ωB97M-V's single points for 56 small molecules drawn at random, from its own first guess and with no search for the electronic state. Of 99 adiabatic ionisation energies and affinities, 88 agree within 0.02 eV (about 0.2% of an ionisation energy, or 1% of an affinity), and 9 differ by over 0.1 eV. In 8 of those Psi4's total energies are the higher, as they would be if it stopped in a higher state. The median difference is 0.3 meV. ", "ionisation": {"vertical_ionisation_energy": {"eV": {"ωB97M-V": 10.62, "PBE0-D3(BJ)": 10.27, "r²SCAN-D4": 9.93, "B2GP-PLYP-D3(BJ)": 10.73, "CCSD(T)": 10.66}, "agreement": "They agree on its sign, and span 0.80 eV (8% of ωB97M-V's).", "of_which_eV": {"spin–orbit": 0.0}}, "adiabatic_ionisation_energy": {"eV": {"ωB97M-V": 9.9, "PBE0-D3(BJ)": 9.73, "r²SCAN-D4": 9.57, "B2GP-PLYP-D3(BJ)": 9.97, "CCSD(T)": 9.98}, "agreement": "They agree on its sign, and span 0.41 eV (4% of ωB97M-V's).", "of_which_eV": {"zero-point": -0.01, "spin–orbit": -0.01}}, "the_ion's_relaxation_from_the_neutral's_structure_in_ωB97M-V_eV": -0.71, "the_orbital_that_is_emptied_in_ωB97M-V": {"percent_on": {"N 2p": 55, "O 2p": 33, "Cl 3p": 7}, "rms_radius_Å": 1.9, "without_that_electron_it_is_a": "doublet"}}, "attachment": {"vertical_electron_affinity": {"eV": {"ωB97M-V": 1.29, "PBE0-D3(BJ)": 1.45, "r²SCAN-D4": 1.46, "B2GP-PLYP-D3(BJ)": 1.43, "CCSD(T)": 1.45}, "agreement": "They agree on its sign, and span 0.17 eV (13% of ωB97M-V's).", "of_which_eV": {"spin–orbit": 0.0}}, "adiabatic_electron_affinity": {"eV": {"ωB97M-V": 1.41, "PBE0-D3(BJ)": 1.51, "r²SCAN-D4": 1.53, "B2GP-PLYP-D3(BJ)": 1.52, "CCSD(T)": 1.56}, "agreement": "They agree on its sign, and span 0.15 eV (11% of ωB97M-V's).", "of_which_eV": {"zero-point": 0.01, "spin–orbit": -0.01}}, "anion's_vertical_detachment_energy": {"eV": {"ωB97M-V": 1.58, "PBE0-D3(BJ)": 1.71, "r²SCAN-D4": 1.7, "B2GP-PLYP-D3(BJ)": 1.69, "CCSD(T)": 1.73}, "agreement": "They agree on its sign, and span 0.15 eV (9% of ωB97M-V's).", "of_which_eV": {"spin–orbit": 0.0}}, "the_ion's_relaxation_from_the_neutral's_structure_in_ωB97M-V_eV": -0.11, "the_extra_electron's_orbital_in_the_relaxed_anion_in_ωB97M-V": {"percent_on": {"La 5d": 46, "La 6s": 43, "beyond the free atoms' filled and partly filled shells": 11}, "rms_radius_Å": 2.3, "without_that_electron_it_is_a": "singlet"}}, "breaking": {"a_threshold_is": "The least energy that an electron has to bring, for two parts at rest in their lowest forms. An ion can appear later than that, since no barrier or rate of breaking is calculated, and attachment happens only at the molecule's resonances, which aren't calculated either. A negative threshold means that the step gives out energy. To break a bond into neutrals or an ion pair, an electron usually has to excite the molecule first, which can take several eV more than the energy given. Only the breaks that are listed were calculated, and another, such as one within a ligand or the loss of H2 or HX, may need less.", "breaks": [{"parts": [{"species": "LaCl(NCO)", "name": "chloro(isocyanato)lanthanum", "spins": {"LaCl(NCO)": "doublet", "LaCl(NCO)⁺": "singlet", "LaCl(NCO)⁻": "singlet"}, "in_ωB97M-V_eV": {"adiabatic ionisation energy": 5.72, "adiabatic electron affinity": 1.37}}, {"species": "Cl", "name": "chlorine atom", "spins": {"Cl": "doublet", "Cl⁺": "triplet", "Cl⁻": "singlet"}, "in_ωB97M-V_eV": {"adiabatic ionisation energy": 12.99, "adiabatic electron affinity": 3.59}}], "thresholds": [{"bond dissociation energy at 0 K": "LaCl2(NCO) → LaCl(NCO) + Cl", "eV": {"ωB97M-V": 5.41, "PBE0-D3(BJ)": 5.25, "r²SCAN-D4": 5.28, "B2GP-PLYP-D3(BJ)": 5.27, "CCSD(T)": 5.29}, "agreement": "They agree on its sign, and span 0.16 eV (3% of ωB97M-V's).", "of_which_eV": {"zero-point": -0.03, "spin–orbit": -0.02}}, {"dissociative ionisation": "e⁻ + LaCl2(NCO) → LaCl(NCO)⁺ + Cl + 2 e⁻", "eV": {"ωB97M-V": 11.13, "PBE0-D3(BJ)": 11.05, "r²SCAN-D4": 11.06, "B2GP-PLYP-D3(BJ)": 11.09, "CCSD(T)": 11.1}, "agreement": "They agree on its sign, and span 0.08 eV (1% of ωB97M-V's).", "of_which_eV": {"zero-point": -0.01, "spin–orbit": -0.05}, "dissociation_energy_of_LaCl2(NCO)⁺_into_these_in_ωB97M-V_eV": 1.24}, {"dissociative ionisation": "e⁻ + LaCl2(NCO) → LaCl(NCO) + Cl⁺ + 2 e⁻", "eV": {"ωB97M-V": 18.4, "PBE0-D3(BJ)": 18.22, "r²SCAN-D4": 18.3, "B2GP-PLYP-D3(BJ)": 18.15, "CCSD(T)": 18.19}, "agreement": "They agree on its sign, and span 0.25 eV (1% of ωB97M-V's).", "of_which_eV": {"zero-point": -0.03, "spin–orbit": 0.0}, "dissociation_energy_of_LaCl2(NCO)⁺_into_these_in_ωB97M-V_eV": 8.5}, {"dissociative attachment": "e⁻ + LaCl2(NCO) → LaCl(NCO)⁻ + Cl", "eV": {"ωB97M-V": 4.04, "PBE0-D3(BJ)": 4.04, "r²SCAN-D4": 4.0, "B2GP-PLYP-D3(BJ)": 3.91, "CCSD(T)": 3.73}, "agreement": "They agree on its sign, and span 0.31 eV (8% of ωB97M-V's).", "of_which_eV": {"zero-point": -0.04, "spin–orbit": -0.07}, "dissociation_energy_of_LaCl2(NCO)⁻_into_these_in_ωB97M-V_eV": 5.45}, {"dissociative attachment": "e⁻ + LaCl2(NCO) → LaCl(NCO) + Cl⁻", "eV": {"ωB97M-V": 1.82, "PBE0-D3(BJ)": 1.73, "r²SCAN-D4": 1.7, "B2GP-PLYP-D3(BJ)": 1.76, "CCSD(T)": 1.77}, "agreement": "They agree on its sign, and span 0.12 eV (7% of ωB97M-V's).", "of_which_eV": {"zero-point": -0.03, "spin–orbit": 0.02}, "dissociation_energy_of_LaCl2(NCO)⁻_into_these_in_ωB97M-V_eV": 3.23}, {"ion pair": "e⁻ + LaCl2(NCO) → LaCl(NCO)⁺ + Cl⁻ + e⁻", "eV": {"ωB97M-V": 7.55, "PBE0-D3(BJ)": 7.53, "r²SCAN-D4": 7.49, "B2GP-PLYP-D3(BJ)": 7.59, "CCSD(T)": 7.58}, "agreement": "They agree on its sign, and span 0.10 eV (1% of ωB97M-V's).", "of_which_eV": {"zero-point": -0.01, "spin–orbit": -0.01}}]}, {"parts": [{"species": "LaCl2", "name": "lanthanum dichloride", "spins": {"LaCl2": "doublet", "LaCl2⁺": "singlet", "LaCl2⁻": "singlet"}, "in_ωB97M-V_eV": {"adiabatic ionisation energy": 5.86, "adiabatic electron affinity": 1.28}}, {"species": "NCO", "name": "the neutral radical of the isocyanato ligand", "spins": {"NCO": "doublet", "NCO⁺": "triplet", "NCO⁻": "singlet"}, "in_ωB97M-V_eV": {"adiabatic ionisation energy": 11.67, "adiabatic electron affinity": 3.48}}], "thresholds": [{"bond dissociation energy at 0 K": "LaCl2(NCO) → LaCl2 + NCO", "eV": {"ωB97M-V": 5.3, "PBE0-D3(BJ)": 5.16, "r²SCAN-D4": 5.08, "B2GP-PLYP-D3(BJ)": 5.3, "CCSD(T)": 5.27}, "agreement": "They agree on its sign, and span 0.22 eV (4% of ωB97M-V's).", "of_which_eV": {"zero-point": -0.07, "spin–orbit": 0.0}}, {"dissociative ionisation": "e⁻ + LaCl2(NCO) → LaCl2⁺ + NCO + 2 e⁻", "eV": {"ωB97M-V": 11.16, "PBE0-D3(BJ)": 11.09, "r²SCAN-D4": 11.01, "B2GP-PLYP-D3(BJ)": 11.26, "CCSD(T)": 11.21}, "agreement": "They agree on its sign, and span 0.25 eV (2% of ωB97M-V's).", "of_which_eV": {"zero-point": -0.06, "spin–orbit": 0.0}, "dissociation_energy_of_LaCl2(NCO)⁺_into_these_in_ωB97M-V_eV": 1.26}, {"dissociative ionisation": "e⁻ + LaCl2(NCO) → LaCl2 + NCO⁺ + 2 e⁻", "eV": {"ωB97M-V": 16.97, "PBE0-D3(BJ)": 16.88, "r²SCAN-D4": 16.81, "B2GP-PLYP-D3(BJ)": 17.01, "CCSD(T)": 16.95}, "agreement": "They agree on its sign, and span 0.20 eV (1% of ωB97M-V's).", "of_which_eV": {"zero-point": -0.1, "spin–orbit": 0.0}, "dissociation_energy_of_LaCl2(NCO)⁺_into_these_in_ωB97M-V_eV": 7.08}, {"dissociative attachment": "e⁻ + LaCl2(NCO) → LaCl2⁻ + NCO", "eV": {"ωB97M-V": 4.02, "PBE0-D3(BJ)": 4.04, "r²SCAN-D4": 3.89, "B2GP-PLYP-D3(BJ)": 4.04, "CCSD(T)": 3.81}, "agreement": "They agree on its sign, and span 0.23 eV (6% of ωB97M-V's).", "of_which_eV": {"zero-point": -0.08, "spin–orbit": -0.01}, "dissociation_energy_of_LaCl2(NCO)⁻_into_these_in_ωB97M-V_eV": 5.43}, {"dissociative attachment": "e⁻ + LaCl2(NCO) → LaCl2 + NCO⁻", "eV": {"ωB97M-V": 1.82, "PBE0-D3(BJ)": 1.75, "r²SCAN-D4": 1.73, "B2GP-PLYP-D3(BJ)": 1.71, "CCSD(T)": 1.69}, "agreement": "They agree on its sign, and span 0.13 eV (7% of ωB97M-V's).", "of_which_eV": {"zero-point": -0.05, "spin–orbit": 0.0}, "dissociation_energy_of_LaCl2(NCO)⁻_into_these_in_ωB97M-V_eV": 3.23}, {"ion pair": "e⁻ + LaCl2(NCO) → LaCl2⁺ + NCO⁻ + e⁻", "eV": {"ωB97M-V": 7.68, "PBE0-D3(BJ)": 7.68, "r²SCAN-D4": 7.66, "B2GP-PLYP-D3(BJ)": 7.66, "CCSD(T)": 7.62}, "agreement": "They agree on its sign, and span 0.06 eV (1% of ωB97M-V's).", "of_which_eV": {"zero-point": -0.04, "spin–orbit": 0.0}}]}], "notes": ["In ωB97M-V the lowest dissociative ionisation here is e⁻ + LaCl2(NCO) → LaCl(NCO)⁺ + Cl + 2 e⁻, at 11.13 eV. Another is lower in r²SCAN-D4.", "In ωB97M-V the lowest dissociative attachment here is e⁻ + LaCl2(NCO) → LaCl2 + NCO⁻, at 1.82 eV. Another is lower in PBE0-D3(BJ) and r²SCAN-D4."]}, "structures": [{"species": "LaCl2(NCO)", "spin": "singlet", "in_ωB97X-D3(BJ)": {"parts": [{"part": "La", "count": 1, "Hirshfeld_charge_e": 1.08}, {"part": "Cl", "count": 2, "distances_Å": {"La–Cl": 2.6}, "Hirshfeld_charge_e": -0.33}, {"part": "NCO", "count": 1, "distances_Å": {"La–N": 2.302}, "Hirshfeld_charge_e": -0.42}], "angles_degrees": {"Cl–La–Cl": [120], "Cl–La–N": [119]}, "zero_point_energy_eV": 0.396, "harmonic_wavenumbers_cm⁻¹": "16 30 69 78 112 316 337 346 669 679 1431 2306", "atoms_Å": "La 0.000 0.000 0.000; Cl -0.878 0.809 -2.309; Cl 2.400 -0.974 0.218; O -3.072 -0.821 3.429; C -2.301 -0.604 2.575; N -1.508 -0.377 1.698"}}, {"species": "LaCl2(NCO)⁺", "spin": "doublet", "⟨S²⟩_in_ωB97M-V": 0.76, "starts_relaxed": {"by the learned potential": 22, "by DFT": 8}, "in_ωB97X-D3(BJ)": {"parts": [{"part": "La", "count": 1, "Hirshfeld_charge_e": 1.25, "Hirshfeld_spin": 0.0}, {"part": "Cl", "count": 1, "distances_Å": {"La–Cl": 2.504}, "Hirshfeld_charge_e": -0.21, "Hirshfeld_spin": 0.0}, {"part": "Cl", "count": 1, "distances_Å": {"La–Cl": 2.606}, "Hirshfeld_charge_e": -0.09, "Hirshfeld_spin": 0.32}, {"part": "NCO", "count": 1, "distances_Å": {"La–N": 2.401}, "Hirshfeld_charge_e": 0.04, "Hirshfeld_spin": 0.68}], "angles_degrees": {"Cl–La–Cl": [111], "Cl–La–N": [62, 109]}, "zero_point_energy_eV": 0.388, "harmonic_wavenumbers_cm⁻¹": "39 66 92 97 166 239 348 387 612 632 1371 2215", "atoms_Å": "La 0.000 0.000 0.000; Cl -0.675 -0.722 -2.300; Cl 0.388 -2.068 1.537; O -3.198 -1.946 2.856; C -2.490 -1.305 2.216; N -1.747 -0.597 1.536"}}, {"species": "LaCl2(NCO)⁻", "spin": "doublet", "⟨S²⟩_in_ωB97M-V": 0.75, "starts_relaxed": {"by the learned potential": 22, "by DFT": 7}, "in_ωB97X-D3(BJ)": {"parts": [{"part": "La", "count": 1, "Hirshfeld_charge_e": 0.38, "Hirshfeld_spin": 0.94}, {"part": "Cl", "count": 2, "distances_Å": {"La–Cl": 2.671}, "Hirshfeld_charge_e": -0.42, "Hirshfeld_spin": 0.02}, {"part": "NCO", "count": 1, "distances_Å": {"La–N": 2.392}, "Hirshfeld_charge_e": -0.54, "Hirshfeld_spin": 0.02}], "angles_degrees": {"Cl–La–Cl": [117], "Cl–La–N": [114, 115]}, "zero_point_energy_eV": 0.381, "harmonic_wavenumbers_cm⁻¹": "23 26 59 71 101 269 284 292 669 671 1399 2287", "atoms_Å": "La 0.000 0.000 0.000; Cl -0.746 1.441 -2.121; Cl 2.626 -0.218 0.453; O -2.701 0.694 3.873; C -2.026 0.525 2.910; N -1.347 0.357 1.944"}}], "run_times": ["ωB97X-D3(BJ) relaxations of a neutral species, with its vibrations, and its single points in four functionals and with spin–orbit coupling, and its ions at that structure, its Hartree–Fock orbitals and its dipole in small fields, in PySCF, 2 runs (5 to 6 atoms): 497 to 818 s each on 8 vCPUs (AMD EPYC).", "CCSD(T) in a quadruple-zeta basis, in PySCF, 12 runs (5 to 6 atoms): 135 to 4,210 s each on 16 vCPUs (AMD EPYC, Intel Xeon).", "search over the ions' shapes, conformers and spins, with the learned potential OrbMol-v2, 4 runs (3 to 6 atoms): 12 to 22 s each on 4 vCPUs (AMD EPYC).", "ωB97X-D3(BJ) relaxations of a cation, with its vibrations, and its single points in four functionals and with spin–orbit coupling, in PySCF, 2 runs (5 to 6 atoms): 199 to 1,175 s each on 8 vCPUs (AMD EPYC).", "ωB97X-D3(BJ) relaxations of an anion, with its vibrations, and its single points in four functionals and with spin–orbit coupling, in PySCF, 2 runs (5 to 6 atoms): 740 to 1,074 s each on 8 vCPUs (AMD EPYC).", "search over shapes, conformers and spins, with the learned potential OrbMol-v2 (5 atoms): 18 s on 4 vCPUs (AMD EPYC).", "ωB97X-D3(BJ) relaxations of a neutral species, with its vibrations, and its single points in four functionals and with spin–orbit coupling, and its ions at that structure, its Hartree–Fock orbitals and its dipole in small fields, in PySCF, 3 runs (1 to 3 atoms): 20 to 369 s each on 4 vCPUs (AMD EPYC).", "CCSD(T) in a quadruple-zeta basis, in PySCF, 6 runs (1 to 3 atoms): 6 to 46 s each on 4 vCPUs (AMD EPYC).", "ωB97X-D3(BJ) relaxations of a cation, with its vibrations, and its single points in four functionals and with spin–orbit coupling, in PySCF, 3 runs (1 to 3 atoms): 14 to 143 s each on 4 vCPUs (AMD EPYC).", "ωB97X-D3(BJ) relaxations of an anion, with its vibrations, and its single points in four functionals and with spin–orbit coupling, in PySCF, 3 runs (1 to 3 atoms): 13 to 654 s each on 4 vCPUs (AMD EPYC).", "CCSD(T) in a quadruple-zeta basis, in PySCF, 3 runs (3 atoms): 60 to 403 s each on 8 vCPUs (AMD EPYC)."]}